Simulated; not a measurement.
{"material": "amorphous Si₆₈H₂₀N₁₂ at 2.341 g/cm³", "nominal_atomic_percent": {"H": 20.0, "N": 12.0, "Si": 68.0}, "how_its_cells_were_made": "Learned potentials (NEPs) cooled 6 melts of about 116 atoms (starting temperature 2700 to 3100 K) at 5.9 to 27 K/ps, at the stated density. Of several coolings of each, the amorphous one of lowest energy was annealed by the learned potential PET-MAD. The amorphous ones were 6 from NEP89. VASP, in r²SCAN+rVV10 without spin, then relaxed each glass's atoms at 0 K. Springs hindered gas molecules from forming while it was hot. The density is an input. So fast a quench leaves far more dangling bonds than a real film has, and the composition may really crystallise or unmix.", "cells": 6, "density": {"method": "It's an input.", "g_per_cm3": 2.34}, "pressure": {"method": "The static pressure at that density, in r²SCAN+rVV10 by our DFT code.", "known_error": "It was within 1.5 GPa of VASP's in 19 films. It depends on the quench, and isn't a prediction of a deposited film's stress.", "gpa": 3.1}, "thermal_conductivity": {"method": "Calculated by the harmonic theory of Allen and Feldman, in r²SCAN+rVV10 without spin, by our plane-wave PAW DFT code. That relaxed each cell's atoms again at its volume, to 0.003 eV/Å, and found its force constants by perturbation theory, at 500 eV and the k-point (¼, ¼, ¼). They were interpolated to 4×4×4 wavevectors, with the long-ranged forces of the Born charges. Those forces are left out in cells 1, 2, 3, 4 and 5, where the filled and empty levels at that k-point, which may be a defect's, lie within 0.5 eV, and the levels there are smeared by 0.05 eV. A mode's diffusivity sums its couplings to the others by the heat flux, and we gave that sum's delta function a Gaussian's standard deviation of 1.2 meV, which is four spacings of the lower half of the modes. The modes have Bose–Einstein statistics, and the structure is frozen at every temperature. Anharmonicity, the long free paths of sound waves, any electrons' heat and a film's interfaces are left out.", "known_error": "It failed its check, and can read far too low. For 17 films of silicon nitride, silicon and carbon at room temperature, it gave a median 0.7 of the measured value, and 0.4 to 1.0 for eight in ten. It told them apart no better than one constant does. Hydrogenated silicon came out at a third of the measured value, and a bulk diamond-like carbon at under a tenth. Three carbon films read 0.8 to 1.5 at room temperature, and 0.4 to 0.9 at 100 K.", "numerical_tests": "In tests on ten networks' cells, more k-points moved the value at 300 K by 1% or less, and the Born charges' forces by up to 3%. Twice the atoms raised silicon's by 11%. VASP's force constants, with our own sum, agreed within about 1% in one cell.", "cautions": ["Some of these results are doubtful; see the notes after them."], "at_300_k_w_per_m_k": 0.649, "its_standard_error_over_the_cells": 0.007, "by_cell_at_300_k_w_per_m_k": {"1": 0.622, "2": 0.636, "3": 0.664, "4": 0.65, "5": 0.67, "6": 0.652}, "thermal_diffusivity_at_300_k_mm2_per_s": 0.355, "by_temperature_w_per_m_k": {"100 K": 0.381, "150 K": 0.502, "200 K": 0.575, "250 K": 0.62, "300 K": 0.649, "400 K": 0.683, "500 K": 0.701, "600 K": 0.711}, "notes_on_the_results": {"cautions": ["In every cell, halving or doubling the Gaussian changes the value at 100 K by 10 to 16%."]}}, "minimum_thermal_conductivity": {"method": "Cahill and Pohl's formula, for comparison, with the speeds of sound from Voigt's averages of VASP's r²SCAN+rVV10 elastic constants. For those a learned potential proposed how the ions follow a strain.", "known_error": "For 17 films, the value at 300 K was a median 0.75 of the measured one, and 0.55 to 1.5 for eight in ten. It told them apart no better than one constant does.", "longitudinal_and_transverse_speeds_km_per_s": [7.56, 4.3], "at_300_k_w_per_m_k": 1.2, "at_high_temperature_w_per_m_k": 1.5}, "thermodynamics": {"method": "Our harmonic sums over the same r²SCAN+rVV10 modes of our DFT code, at constant volume.", "known_error": "They weren't checked against measurements. They leave out anharmonicity, expansion, the glass transition and the configurational entropy.", "heat_capacity_j_per_g_k": {"100 K": 0.287, "150 K": 0.455, "200 K": 0.593, "250 K": 0.699, "300 K": 0.781, "400 K": 0.892, "500 K": 0.962, "600 K": 1.01}, "vibrational_entropy_at_300_k_j_per_k_and_mole_of_atoms": 15.6, "zero_point_energy_mev_per_atom": 101.0}, "vibrations": {"method": "Our sums over the same harmonic r²SCAN+rVV10 modes and Allen–Feldman diffusivities of our DFT code, with the cells pooled. A participation ratio is 1 where all atoms share a mode's energy equally.", "known_error": "They weren't checked against measurements. In four cells of various glasses, VASP's wavenumbers agreed within about 5 cm⁻¹ (root mean square). So small a cell describes the lowest band poorly, and overstates a localised mode's participation ratio.", "columns": ["per cent of the modes", "their mean diffusivity in mm²/s", "per cent of the conductivity at 300 K", "their mean participation ratio at Γ", "per cent of the infrared intensity at Γ, by the Born charges of cell 6"], "by_wavenumber_per_cm": {"0 to 200": [22.5, 0.636, 59.5, 0.4, 1.1], "200 to 400": [24.0, 0.354, 30.9, 0.38, 3.2], "400 to 600": [26.6, 0.115, 8.8, 0.24, 8.3], "600 to 800": [9.3, 0.03, 0.5, 0.07, 24.0], "800 to 1000": [9.3, 0.031, 0.3, 0.08, 41.5], "1000 to 1200": [1.6, 0.011, 0.0, 0.04, 4.4], "1400 to 1600": [0.1, 0.0, 0.0, 0.01, 0.0], "1600 to 1800": [0.1, 0.0, 0.0, 0.01, 0.0], "1800 to 2000": [0.1, 0.0, 0.0, 0.01, 0.0], "2000 to 2200": [4.1, 0.002, 0.0, 0.01, 14.2], "2200 to 2400": [2.0, 0.002, 0.0, 0.01, 3.3], "3400 to 3600": [0.1, 0.0, 0.0, 0.01, 0.0]}}, "run_times": ["r²SCAN+rVV10 relaxation, perturbation theory and Allen–Feldman sums in our DFT code, 5 runs (113 to 119 atoms): 731 to 1,965 s each on 16 vCPUs (AMD EPYC).", "r²SCAN+rVV10 relaxation, perturbation theory with a field and Allen–Feldman sums in our DFT code (118 atoms): 2,085 s on 16 vCPUs (AMD EPYC)."]}